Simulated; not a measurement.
{"formula": "Ba2Sr3CaMg2Si4O16", "space_group": "P3m1", "property": "spin–orbit splittings at the band edges", "method": {"name": "r²SCAN with spin–orbit coupling", "program": "dft", "known_error": "In our tests on 11 semiconductors with no atom heavier than tellurium, r²SCAN's split-off energies were typically 5% under the measured ones (in Carrier and Wei, arXiv:cond-mat/0403409), while its gaps are usually too narrow, and its spin splittings have had only one test against measurement (Sakano et al., arXiv:1205.3005)."}, "notes": ["The bands, and so the gap, were made self-consistent with spin–orbit coupling, with no atom moved.", "But for a few atoms, the crystal's cell is nearly 2 copies of a smaller one. The smaller cell's bands and phonon branches are folded into this one's zone, so a gap may be direct, or a state or mode lie at Γ, only by that folding.", "The remaining notes are on the crystal's structure and ground state.", "The gap in r²SCAN is typically 20 to 30% too narrow, by our tests."], "structure": {"cell": {"a": 5.48, "c": 13.924}, "sites": [["Ba", "1a", 0, 0, 0], ["Ba", "1a", 0, 0, 0.4973], ["Sr", "1b", "1/3", "2/3", 0.1703], ["Sr", "1b", "1/3", "2/3", 0.6682], ["Sr", "1c", "2/3", "1/3", 0.8289], ["Ca", "1c", "2/3", "1/3", 0.3314], ["Mg", "1a", 0, 0, 0.2506], ["Mg", "1a", 0, 0, 0.7471], ["Si", "1b", "1/3", "2/3", 0.3853], ["Si", "1b", "1/3", "2/3", 0.8843], ["Si", "1c", "2/3", "1/3", 0.1157], ["Si", "1c", "2/3", "1/3", 0.6093], ["O", "1b", "1/3", "2/3", 0.5], ["O", "1b", "1/3", "2/3", 0.9991], ["O", "1c", "2/3", "1/3", 0.0006], ["O", "1c", "2/3", "1/3", 0.4935], ["O", "3d", 0.175, 0.825, 0.3382], ["O", "3d", 0.1748, 0.8252, 0.8369], ["O", "3d", 0.8248, 0.1752, 0.163], ["O", "3d", 0.8248, 0.1752, 0.6573]], "relaxed_in": "r²SCAN", "starting_structure": "a calculated one from the Materials Project"}, "values": {"r²SCAN_gap_without_the_coupling_eV": 5.74, "r²SCAN_gap_with_the_coupling_eV": 5.74, "valence_top_at": "K", "conduction_bottom_at": "Γ", "valence_spin_splitting_meV": 2, "conduction_spin_splitting_meV": 0, "conduction_spin_splitting_coefficient_α_eV_Å": "under 0.05"}, "ground_state": {"method": "r²SCAN", "program": "dft", "energy_above_hull_meV_per_atom": 7, "magnetic_order": "none"}, "notes_on_the_results": {"notes": ["Without the coupling, neither edge is a threefold level that lies clear of the other bands, so no split-off energy is given.", "Spins at the valence edge: the band's two branches lie 1.5 meV apart. The edge is a valley away from the k-points at which time reversal makes them meet, so it has no linear coefficient.", "Spins at the conduction edge: the band's two branches lie within 1 meV of each other. Near Γ they have no splitting that is linear in k, or one with a coefficient under 0.05 eV Å."]}, "run_times": {"this_property": ["r²SCAN+SOC single point with band energies (28 atoms, 36 k-points, with a search for the band edges over many further k-points): 93 s on 16 vCPUs (AMD EPYC)."]}}